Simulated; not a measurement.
{"formula": "AgAuTe4", "space_group": "P2/c", "property": "optical phonons", "units": {"highest phonon at Γ without LO–TO splitting": "cm⁻¹", "highest phonon at Γ with LO–TO splitting": "cm⁻¹"}, "notes": ["The starting structure is a measured one from the Crystallography Open Database, with 12 atoms in the primitive cell.", "A method without structure_from relaxed the crystal itself. Its time sums all of its runs on this crystal, with any search of magnetic orders. A method with structure_from starts from that ground state, whose runs its time leaves out, and so does one with relaxed_again_from, which then relaxes the crystal by its own method. Runs on elements and free atoms, which many crystals share, are mostly left out too. Machines differ, so like runs' times can differ severalfold. K-points are counted before symmetry."], "calculated": {"learned potentials": [{"method": "PET-MAD, harmonic, on a structure that the potential relaxed and DFT didn't", "program": "the learned potential PET-MAD", "relaxed_again_from": "r²SCAN+rVV10", "calculation": "harmonic phonons in a learned potential", "values": {"highest phonon at Γ without LO–TO splitting": 163}, "vCPU_hours": 0.054, "longest_run": "phonopy, phonon spectrum and thermal properties from given force constants (12 atoms): 2 s on 4 vCPUs (AMD EPYC)"}, {"method": "PET-OMAD, harmonic, on a structure that the potential relaxed and DFT didn't", "program": "the learned potential PET-OMAD", "relaxed_again_from": "r²SCAN+rVV10", "calculation": "harmonic phonons in a learned potential", "values": {"highest phonon at Γ without LO–TO splitting": 163}, "vCPU_hours": 0.047, "longest_run": "phonopy, phonon spectrum and thermal properties from given force constants (12 atoms): 3 s on 4 vCPUs (AMD EPYC)"}, {"method": "PET-OMat, harmonic, on a structure that the potential relaxed and DFT didn't", "program": "the learned potential PET-OMat", "relaxed_again_from": "r²SCAN+rVV10", "calculation": "harmonic phonons in a learned potential", "values": {"highest phonon at Γ without LO–TO splitting": 160}, "vCPU_hours": 0.047, "longest_run": "phonopy, phonon spectrum and thermal properties from given force constants (12 atoms): 2 s on 4 vCPUs (AMD EPYC)"}], "the local density approximation": [{"method": "LDA", "program": "our DFT code", "structure_from": "LDA", "calculation": "lattice dynamics at Γ", "qualified_as": {"highest phonon at Γ with LO–TO splitting": "the same as without the splitting, since it is a metal in LDA"}, "values": {"highest phonon at Γ without LO–TO splitting": 171, "highest phonon at Γ with LO–TO splitting": 171}, "vCPU_hours": 9.6, "longest_run": "Our DFT code, LDA DFPT Γ-point phonons with their ground state (12 atoms, 288 k-points): 36 min on 16 vCPUs (Intel Xeon)"}], "GGAs": [{"method": "AM05", "program": "VASP 6.6.1", "structure_from": "AM05", "calculation": "lattice dynamics at Γ", "qualified_as": {"highest phonon at Γ with LO–TO splitting": "the same as without the splitting, since it is a metal in AM05"}, "values": {"highest phonon at Γ without LO–TO splitting": 170, "highest phonon at Γ with LO–TO splitting": 170}}, {"method": "BLYP", "program": "our DFT code", "structure_from": "BLYP", "calculation": "lattice dynamics at Γ", "qualified_as": {"highest phonon at Γ with LO–TO splitting": "the same as without the splitting, since it is a metal in BLYP"}, "values": {"highest phonon at Γ without LO–TO splitting": 150, "highest phonon at Γ with LO–TO splitting": 150}, "vCPU_hours": 9.9, "longest_run": "Our DFT code, BLYP DFPT Γ-point phonons with their ground state (12 atoms, 240 k-points): 37 min on 16 vCPUs (Intel Xeon)"}, {"method": "PBE", "program": "our DFT code", "structure_from": "PBE", "calculation": "lattice dynamics at Γ", "qualified_as": {"highest phonon at Γ with LO–TO splitting": "the same as without the splitting, since it is a metal in PBE"}, "values": {"highest phonon at Γ without LO–TO splitting": 163, "highest phonon at Γ with LO–TO splitting": 163}, "vCPU_hours": 5.6, "longest_run": "Our DFT code, PBE DFPT Γ-point phonons with their ground state (12 atoms, 270 k-points): 21 min on 16 vCPUs (AMD EPYC)"}, {"method": "PBEsol", "program": "our DFT code", "structure_from": "PBEsol", "calculation": "lattice dynamics at Γ", "qualified_as": {"highest phonon at Γ with LO–TO splitting": "the same as without the splitting, since it is a metal in PBEsol"}, "values": {"highest phonon at Γ without LO–TO splitting": 168, "highest phonon at Γ with LO–TO splitting": 168}, "vCPU_hours": 10, "longest_run": "Our DFT code, PBEsol DFPT Γ-point phonons with their ground state (12 atoms, 300 k-points): 38 min on 16 vCPUs (Intel Xeon)"}, {"method": "PBEsol, harmonic, on the crystal relaxed again in that", "program": "our DFT code", "relaxed_again_from": "r²SCAN+rVV10", "calculation": "harmonic phonons", "values": {"highest phonon at Γ without LO–TO splitting": 168}, "vCPU_hours": 27, "longest_run": "Our DFT code, PBEsol single point (24 atoms, 144 k-points): 3.4 min on 16 vCPUs (Intel Xeon)"}, {"method": "revPBE", "program": "our DFT code", "structure_from": "revPBE", "calculation": "lattice dynamics at Γ", "qualified_as": {"highest phonon at Γ with LO–TO splitting": "the same as without the splitting, since it is a metal in revPBE"}, "values": {"highest phonon at Γ without LO–TO splitting": 161, "highest phonon at Γ with LO–TO splitting": 161}, "vCPU_hours": 8.5, "longest_run": "Our DFT code, revPBE DFPT Γ-point phonons with their ground state (12 atoms, 270 k-points): 32 min on 16 vCPUs (Intel Xeon)"}, {"method": "RPBE", "program": "our DFT code", "structure_from": "RPBE", "calculation": "lattice dynamics at Γ", "qualified_as": {"highest phonon at Γ with LO–TO splitting": "the same as without the splitting, since it is a metal in RPBE"}, "values": {"highest phonon at Γ without LO–TO splitting": 160, "highest phonon at Γ with LO–TO splitting": 160}, "vCPU_hours": 6.0, "longest_run": "Our DFT code, RPBE DFPT Γ-point phonons with their ground state (12 atoms, 250 k-points): 23 min on 16 vCPUs (AMD EPYC)"}], "GGAs with dispersion forces": [{"method": "BEEF-vdW", "program": "VASP 6.6.1", "structure_from": "BEEF-vdW", "calculation": "lattice dynamics at Γ", "qualified_as": {"highest phonon at Γ with LO–TO splitting": "the same as without the splitting, since it is a metal in BEEF-vdW"}, "values": {"highest phonon at Γ without LO–TO splitting": 155, "highest phonon at Γ with LO–TO splitting": 155}}, {"method": "optB86b-vdW", "program": "VASP 6.6.1", "structure_from": "optB86b-vdW", "calculation": "lattice dynamics at Γ", "qualified_as": {"highest phonon at Γ with LO–TO splitting": "the same as without the splitting, since it is a metal in optB86b-vdW"}, "values": {"highest phonon at Γ without LO–TO splitting": 163, "highest phonon at Γ with LO–TO splitting": 163}}, {"method": "optB88-vdW", "program": "VASP 6.6.1", "structure_from": "optB88-vdW", "calculation": "lattice dynamics at Γ", "qualified_as": {"highest phonon at Γ with LO–TO splitting": "the same as without the splitting, since it is a metal in optB88-vdW"}, "values": {"highest phonon at Γ without LO–TO splitting": 159, "highest phonon at Γ with LO–TO splitting": 159}}, {"method": "PBE+D3", "program": "our DFT code", "structure_from": "PBE+D3", "calculation": "lattice dynamics at Γ", "qualified_as": {"highest phonon at Γ with LO–TO splitting": "the same as without the splitting, since it is a metal in PBE+D3"}, "values": {"highest phonon at Γ without LO–TO splitting": 167, "highest phonon at Γ with LO–TO splitting": 167}, "vCPU_hours": 4.8, "longest_run": "Our DFT code, PBE+D3 DFPT Γ-point phonons with their ground state (12 atoms, 300 k-points): 18 min on 16 vCPUs (AMD EPYC)"}, {"method": "rev-vdW-DF2", "program": "VASP 6.6.1", "structure_from": "rev-vdW-DF2", "calculation": "lattice dynamics at Γ", "qualified_as": {"highest phonon at Γ with LO–TO splitting": "the same as without the splitting, since it is a metal in rev-vdW-DF2"}, "values": {"highest phonon at Γ without LO–TO splitting": 162, "highest phonon at Γ with LO–TO splitting": 162}}, {"method": "revPBE+D3", "program": "our DFT code", "structure_from": "revPBE+D3", "calculation": "lattice dynamics at Γ", "qualified_as": {"highest phonon at Γ with LO–TO splitting": "the same as without the splitting, since it is a metal in revPBE+D3"}, "values": {"highest phonon at Γ without LO–TO splitting": 172, "highest phonon at Γ with LO–TO splitting": 172}, "vCPU_hours": 3.9, "longest_run": "Our DFT code, revPBE+D3 DFPT Γ-point phonons with their ground state (12 atoms, 300 k-points): 15 min on 16 vCPUs (AMD EPYC)"}, {"method": "rVV10", "program": "VASP 6.6.1", "structure_from": "rVV10", "calculation": "lattice dynamics at Γ", "qualified_as": {"highest phonon at Γ with LO–TO splitting": "the same as without the splitting, since it is a metal in rVV10"}, "values": {"highest phonon at Γ without LO–TO splitting": 155, "highest phonon at Γ with LO–TO splitting": 155}}, {"method": "vdW-DF-cx", "program": "VASP 6.6.1", "structure_from": "vdW-DF-cx", "calculation": "lattice dynamics at Γ", "qualified_as": {"highest phonon at Γ with LO–TO splitting": "the same as without the splitting, since it is a metal in vdW-DF-cx"}, "values": {"highest phonon at Γ without LO–TO splitting": 164, "highest phonon at Γ with LO–TO splitting": 164}}, {"method": "vdW-DF2", "program": "VASP 6.6.1", "structure_from": "vdW-DF2", "calculation": "lattice dynamics at Γ", "qualified_as": {"highest phonon at Γ with LO–TO splitting": "the same as without the splitting, since it is a metal in vdW-DF2"}, "values": {"highest phonon at Γ without LO–TO splitting": 139, "highest phonon at Γ with LO–TO splitting": 139}}, {"method": "vdW-DF3-opt2", "program": "VASP 6.6.1", "structure_from": "vdW-DF3-opt2", "calculation": "lattice dynamics at Γ", "qualified_as": {"highest phonon at Γ with LO–TO splitting": "the same as without the splitting, since it is a metal in vdW-DF3-opt2"}, "values": {"highest phonon at Γ without LO–TO splitting": 162, "highest phonon at Γ with LO–TO splitting": 162}}], "meta-GGAs": [{"method": "LAK", "program": "VASP 6.6.1", "structure_from": "LAK", "calculation": "lattice dynamics at Γ", "values": {"highest phonon at Γ without LO–TO splitting": 168}}, {"method": "MS2", "program": "VASP 6.6.1", "structure_from": "MS2", "calculation": "lattice dynamics at Γ", "qualified_as": {"highest phonon at Γ with LO–TO splitting": "the same as without the splitting, since it is a metal in MS2"}, "values": {"highest phonon at Γ without LO–TO splitting": 175, "highest phonon at Γ with LO–TO splitting": 175}}, {"method": "OFR2", "program": "VASP 6.6.1", "structure_from": "OFR2", "calculation": "lattice dynamics at Γ", "qualified_as": {"highest phonon at Γ with LO–TO splitting": "the same as without the splitting, since it is a metal in OFR2"}, "values": {"highest phonon at Γ without LO–TO splitting": 171, "highest phonon at Γ with LO–TO splitting": 171}}, {"method": "revTPSS", "program": "VASP 6.6.1", "structure_from": "revTPSS", "calculation": "lattice dynamics at Γ", "qualified_as": {"highest phonon at Γ with LO–TO splitting": "the same as without the splitting, since it is a metal in revTPSS"}, "values": {"highest phonon at Γ without LO–TO splitting": 170, "highest phonon at Γ with LO–TO splitting": 170}}, {"method": "r²SCAN", "program": "our DFT code", "structure_from": "r²SCAN", "calculation": "lattice dynamics at Γ", "qualified_as": {"highest phonon at Γ with LO–TO splitting": "the same as without the splitting, since it is a metal in r²SCAN"}, "values": {"highest phonon at Γ without LO–TO splitting": 170, "highest phonon at Γ with LO–TO splitting": 170}, "vCPU_hours": 15, "longest_run": "Our DFT code, r²SCAN DFPT Γ-point phonons with their ground state (12 atoms, 270 k-points): 56 min on 16 vCPUs (Intel Xeon)"}, {"method": "r²SCAN+D3", "program": "our DFT code", "structure_from": "r²SCAN+D3", "calculation": "lattice dynamics at Γ", "qualified_as": {"highest phonon at Γ with LO–TO splitting": "the same as without the splitting, since it is a metal in r²SCAN+D3"}, "values": {"highest phonon at Γ without LO–TO splitting": 173, "highest phonon at Γ with LO–TO splitting": 173}, "vCPU_hours": 9.2, "longest_run": "Our DFT code, r²SCAN+D3 DFPT Γ-point phonons with their ground state (12 atoms, 270 k-points): 34 min on 16 vCPUs (AMD EPYC)"}, {"method": "r²SCAN+D4", "program": "our DFT code", "structure_from": "r²SCAN+D4", "calculation": "lattice dynamics at Γ", "qualified_as": {"highest phonon at Γ with LO–TO splitting": "the same as without the splitting, since it is a metal in r²SCAN+D4"}, "values": {"highest phonon at Γ without LO–TO splitting": 172, "highest phonon at Γ with LO–TO splitting": 172}, "vCPU_hours": 2.5, "longest_run": "Our DFT code, r²SCAN+D4 finite-difference Γ-point phonons with their ground state (12 atoms, 270 k-points): 9.5 min on 16 vCPUs (AMD EPYC)"}, {"method": "r²SCAN+rVV10", "program": "our DFT code", "structure_from": "r²SCAN+rVV10", "calculation": "lattice dynamics at Γ", "qualified_as": {"highest phonon at Γ with LO–TO splitting": "the same as without the splitting, since it is a metal in r²SCAN+rVV10"}, "values": {"highest phonon at Γ without LO–TO splitting": 172, "highest phonon at Γ with LO–TO splitting": 172}, "vCPU_hours": 3.0, "longest_run": "Our DFT code, r²SCAN+rVV10 finite-difference Γ-point phonons with their ground state (12 atoms, 270 k-points): 11 min on 16 vCPUs (AMD EPYC)"}, {"method": "r²SCAN+rVV10, harmonic", "program": "our DFT code", "structure_from": "r²SCAN+rVV10", "calculation": "harmonic phonons", "qualified_as": {"highest phonon at Γ with LO–TO splitting": "the same as without the splitting, since it is a metal in r²SCAN+rVV10"}, "values": {"highest phonon at Γ without LO–TO splitting": 172, "highest phonon at Γ with LO–TO splitting": 172}, "vCPU_hours": 45, "longest_run": "Our DFT code, r²SCAN+rVV10 single point (24 atoms, 144 k-points): 5.5 min on 16 vCPUs (Intel Xeon)"}, {"method": "SCAN", "program": "VASP 6.6.1", "structure_from": "SCAN", "calculation": "lattice dynamics at Γ", "qualified_as": {"highest phonon at Γ with LO–TO splitting": "the same as without the splitting, since it is a metal in SCAN"}, "values": {"highest phonon at Γ without LO–TO splitting": 176, "highest phonon at Γ with LO–TO splitting": 176}}], "hybrid functionals": [{"method": "B3LYP", "program": "our DFT code", "structure_from": "B3LYP", "calculation": "lattice dynamics at Γ", "notes": ["The force constants come from a coarser k-mesh than usual, and are corrected by the change that r²SCAN shows between the two."], "values": {"highest phonon at Γ without LO–TO splitting": 172}, "vCPU_hours": 6.6, "longest_run": "Our DFT code, B3LYP DFPT Γ-point phonons with their ground state (12 atoms, 12 k-points): 23 min on 16 vCPUs (AMD EPYC)"}]}, "without_a_value": [{"methods": ["lattice dynamics at Γ, on HSE06 in our DFT code", "lattice dynamics at Γ, on HSE06+D3 in our DFT code", "lattice dynamics at Γ, on HSEsol in our DFT code", "lattice dynamics at Γ, on PBE0 in our DFT code", "lattice dynamics at Γ, on r²SCANh in our DFT code", "lattice dynamics at Γ, on r²SCAN0 in our DFT code"], "why": "It ran, and gave no value of this that we count. Its report says: This tool's values are printed only as calculated, and are too unsure to count as results. It has a soft vibration that may be polar, which may need a finer k-mesh than is used for a cell of this size."}, {"methods": ["the dielectric response, on r²SCAN+rVV10 in our DFT code"], "why": "Our set-up doesn't run it: A permittivity needs an insulator, and this crystal has no gap, or almost none. That goes by its ground state in r²SCAN+rVV10, and not by the real crystal."}, {"methods": ["the dielectric response, on HSE06 in our DFT code", "the dielectric response, on PBE0 in our DFT code", "the dielectric response, on r²SCANh in our DFT code"], "why": "It ran, and gave no value of this that we count. Its report says: This tool's values are printed only as calculated, and are too unsure to count as results. The response to a field didn't converge with the k-points of our usual mesh, and no finer one was run. It has a soft vibration that may be polar, which may need a finer k-mesh than is used for a cell of this size."}, {"methods": ["the dielectric response, on HSE06+D3 in our DFT code"], "why": "Our set-up doesn't run it: A permittivity needs an insulator, and this crystal has no gap, or almost none. That goes by its ground state in HSE06+D3, and not by the real crystal."}, {"methods": ["the dielectric response, on HSEsol in our DFT code"], "why": "Our set-up doesn't run it: A permittivity needs an insulator, and this crystal has no gap, or almost none. That goes by its ground state in HSEsol, and not by the real crystal."}, {"methods": ["the dielectric response, on B3LYP in our DFT code"], "why": "It ran, and gave no value of this that we count. Its report says: This tool's values are printed only as calculated, and are too unsure to count as results. The response to a field didn't converge with the k-points of our usual mesh, and no finer one was run."}, {"methods": ["the dielectric response, on r²SCAN0 in our DFT code"], "why": "It ran, and gave no value of this that we count. Its report says: This tool's values are printed only as calculated, and are too unsure to count as results. The response to a field didn't converge with the k-points of our usual mesh, and a run on a finer one gave no result. It has a soft vibration that may be polar, which may need a finer k-mesh than is used for a cell of this size. "}, {"methods": ["the dielectric response, on LDA in our DFT code"], "why": "Our set-up doesn't run it: A permittivity needs an insulator, and this crystal has no gap, or almost none. That goes by its ground state in LDA, and not by the real crystal."}, {"methods": ["the dielectric response, on PBEsol in our DFT code"], "why": "Our set-up doesn't run it: A permittivity needs an insulator, and this crystal has no gap, or almost none. That goes by its ground state in PBEsol, and not by the real crystal."}, {"methods": ["the dielectric response, on RPBE in our DFT code"], "why": "Our set-up doesn't run it: A permittivity needs an insulator, and this crystal has no gap, or almost none. That goes by its ground state in RPBE, and not by the real crystal."}, {"methods": ["the dielectric response, on revPBE in our DFT code"], "why": "Our set-up doesn't run it: A permittivity needs an insulator, and this crystal has no gap, or almost none. That goes by its ground state in revPBE, and not by the real crystal."}, {"methods": ["the dielectric response, on BLYP in our DFT code"], "why": "Our set-up doesn't run it: A permittivity needs an insulator, and this crystal has no gap, or almost none. That goes by its ground state in BLYP, and not by the real crystal."}, {"methods": ["the dielectric response, on revPBE+D3 in our DFT code"], "why": "Our set-up doesn't run it: A permittivity needs an insulator, and this crystal has no gap, or almost none. That goes by its ground state in revPBE+D3, and not by the real crystal."}, {"methods": ["the dielectric response, on r²SCAN in our DFT code"], "why": "Our set-up doesn't run it: A permittivity needs an insulator, and this crystal has no gap, or almost none. That goes by its ground state in r²SCAN, and not by the real crystal."}, {"methods": ["the dielectric response, on r²SCAN+D3 in our DFT code"], "why": "Our set-up doesn't run it: A permittivity needs an insulator, and this crystal has no gap, or almost none. That goes by its ground state in r²SCAN+D3, and not by the real crystal."}, {"methods": ["the dielectric response, on r²SCAN+D4 in our DFT code"], "why": "Our set-up doesn't run it: A permittivity needs an insulator, and this crystal has no gap, or almost none. That goes by its ground state in r²SCAN+D4, and not by the real crystal."}, {"methods": ["the dielectric response, on PBE in our DFT code"], "why": "Our set-up doesn't run it: A permittivity needs an insulator, and this crystal has no gap, or almost none. That goes by its ground state in PBE, and not by the real crystal."}, {"methods": ["the dielectric response, on PBE+D3 in our DFT code"], "why": "Our set-up doesn't run it: A permittivity needs an insulator, and this crystal has no gap, or almost none. That goes by its ground state in PBE+D3, and not by the real crystal."}, {"methods": ["lattice dynamics at Γ, on r²SCAN-L in VASP"], "why": "It gave no result. The electrons did not reach self-consistency in VASP."}]}